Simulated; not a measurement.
{"formula": "YAgSnS4", "space_group": "Imma", "property": "Bader charges", "method": {"name": "r²SCAN, with Bader's analysis of the density", "program": "our DFT code", "known_error": "In our tests on over 100 crystals, our DFT code's and VASP's mean charges of an element differed by 0.01 e in the median, and by about 0.3 e at most, in perchlorates, where our DFT code's match a calculation with all the electrons."}, "notes": ["Sites are numbered by element in the order of the structure's list, and are given only where an element's atoms differ by 0.05 e or more.", "A Bader charge is not an oxidation state: in a salt it's usually smaller, and in an alloy it also counts how the atoms share the space.", "Our own script averages the atoms' charges, and gives any maximum of the density on a bond between two like atoms of a non-metal or metalloid to those atoms.", "The values leave out spin–orbit coupling.", "The remaining notes are on the crystal's structure and ground state.", "r²SCAN puts Cu's and Ag's filled d levels too high, so such a compound's gap is typically 0.6 to 1.1 eV too narrow, and can close."], "values": {"mean_charges_e": {"Ag": 0.49, "Y": 2.05, "Sn": 1.68, "S": -1.06}, "charges_of_unlike_sites_e": {"S1": -0.99, "S2": -1.12}, "mean_basin_volumes_Å3": {"Ag": 23.4, "Y": 14.4, "Sn": 15.2, "S": 28.7}}, "structure": {"cell": {"a": 7.694, "b": 7.899, "c": 11.025}, "sites": [["Ag", "4e", 0, 0.25, 0.6232], ["Y", "4a", 0, 0, 0], ["Sn", "4c", 0.25, 0.25, 0.25], ["S", "8h", 0, 0.0246, 0.2505], ["S", "8i", 0.2409, 0.25, 0.0178]], "relaxed_in": "r²SCAN", "starting_structure": "a calculated one from the Alexandria database"}, "ground_state": {"method": "r²SCAN", "program": "our DFT code", "energy_above_hull_meV_per_atom": 21, "magnetic_order": "none"}, "run_times": {"this_property": ["Our DFT code, r²SCAN single point with Bader charges (14 atoms, 5×5×5 k-mesh): 24 s on 4 vCPUs (AMD EPYC)."]}}